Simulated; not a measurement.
{"formula": "Pr5GeSi2", "space_group": "I4/mcm", "property": "Bader charges", "method": {"name": "r²SCAN, with Bader's analysis of the density", "program": "our DFT code", "known_error": "In our tests on ten compounds of lanthanides with 4f in the core, our DFT code's charge on the lanthanide was 0.03 to 0.08 e higher than VASP's, and no other element's differed by more."}, "notes": ["A Bader charge is not an oxidation state: in a salt it's usually smaller, and in an alloy it also counts how the atoms share the space.", "Our own script averages the atoms' charges, and gives any maximum of the density on a bond between two like atoms of a non-metal or metalloid to those atoms.", "Electrons between the atoms, as in an electride, count as an atom's unless the density has a maximum there.", "The remaining notes are on the crystal's structure and ground state.", "Pr is calculated as trivalent, with its 4f electrons held in the core, so their moment and levels are left out. Its PAW file is pslibrary's, regenerated with an added f projector that was set by agreement with VASP.", "r²SCAN can give a metal moments that are too large, or that the real one lacks, and can choose the wrong order."], "structure": {"cell": {"a": 7.911, "c": 14.094}, "sites": [["Pr", "4c", 0, 0, 0], ["Pr", "16l", 0.1772, 0.6772, 0.1453], ["Ge", "4a", 0, 0, 0.25], ["Si", "8h", 0.3867, 0.8867, 0]], "relaxed_in": "r²SCAN", "starting_structure": "a calculated one from the Materials Project"}, "values": {"mean_charges_e": {"Pr": 1.08, "Ge": -2.03, "Si": -1.67}, "mean_basin_volumes_Å3": {"Pr": 25.4, "Ge": 35.7, "Si": 28.9}}, "ground_state": {"method": "r²SCAN", "program": "our DFT code", "energy_above_hull_meV_per_atom": 1, "magnetic_order_without_4f_moments": "ferromagnetic"}, "run_times": {"this_property": ["Our DFT code, r²SCAN single point with Bader charges (16 atoms, 200 k-points, spin-polarised): 47 s on 16 vCPUs (AMD EPYC)."]}}